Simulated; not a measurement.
{"formula": "C13H18O3", "space_group": "P2_1", "property": "band gap", "method": {"name": "HSE06, without phonons or spin–orbit coupling, but for the values that name the coupling", "program": "dft", "known_error": "In our tests on crystals of molecules or rare-gas atoms, HSE06's gap was 2 to 4.6 eV narrower than our G₀W₀'s and 3.8 narrower than one measured band gap, though 0.3 above one edge of absorption."}, "notes": ["HSE06's band edges were sought on its k-mesh, at points where the ground state's bands lie at or near their edges, and where its own levels pointed to a narrower gap. So a place that symmetry doesn't fix is usually taken from those bands, and is only rough.", "Coordinates of k are in the reciprocal axes of the conventional cell."], "values": {"band_gap_eV": 5.44, "gap_type": "indirect", "valence_top_at": "zone-boundary point k = (0, 0, 0.5)", "conduction_bottom_at": "zone-boundary point k = (0.5, 0, 0)", "least_direct_gap_eV": 5.51, "least_direct_gap_at": "near k = (0.15, 0, 0.01)", "band_gap_with_spin_orbit_eV": 5.44}, "structure": {"cell": {"a": 7.696, "b": 7.629, "c": 9.487, "beta": 97.15}, "sites": [["C", "2a", 0.0072, 0.0012, 0.3614], ["C", "2a", 0.0177, 0.3514, 0.8797], ["C", "2a", 0.0953, 0.4479, 0.7786], ["C", "2a", 0.1185, 0.3065, 0.0074], ["C", "2a", 0.1688, 0.7882, 0.1498], ["C", "2a", 0.1684, 0.886, 0.3992], ["C", "2a", 0.2495, 0.9945, 0.7793], ["C", "2a", 0.2702, 0.5, 0.8082], ["C", "2a", 0.2742, 0.8828, 0.2735], ["C", "2a", 0.2764, 0.9474, 0.5353], ["C", "2a", 0.2931, 0.3557, 0.0347], ["C", "2a", 0.3695, 0.4543, 0.9352], ["C", "2a", 0.4142, 0.4285, 0.4153], ["H", "2a", 0.0282, 0.7593, 0.6482], ["H", "2a", 0.0786, 0.4907, 0.5549], ["H", "2a", 0.0599, 0.2306, 0.0861], ["H", "2a", 0.1237, 0.7522, 0.4184], ["H", "2a", 0.1493, 0.9938, 0.8508], ["H", "2a", 0.1661, 0.6474, 0.1739], ["H", "2a", 0.2324, 0.7973, 0.0531], ["H", "2a", 0.3013, 0.1276, 0.7733], ["H", "2a", 0.302, 0.0178, 0.2439], ["H", "2a", 0.3211, 0.0832, 0.5262], ["H", "2a", 0.3286, 0.5774, 0.7301], ["H", "2a", 0.3548, 0.9043, 0.8186], ["H", "2a", 0.3113, 0.3319, 0.3888], ["H", "2a", 0.3687, 0.3179, 0.1342], ["H", "2a", 0.3999, 0.8176, 0.3023], ["H", "2a", 0.3943, 0.4956, 0.5139], ["H", "2a", 0.4092, 0.5266, 0.3306], ["H", "2a", 0.5052, 0.4954, 0.9562], ["O", "2a", 0.0697, 0.177, 0.3548], ["O", "2a", 0.1666, 0.9392, 0.6441], ["O", "2a", 0.4227, 0.8373, 0.5695]], "relaxed_in": "r²SCAN+rVV10", "starting_structure": "a measured one from the Crystallography Open Database"}, "ground_state": {"method": "r²SCAN+rVV10", "program": "dft", "energy_above_hull_meV_per_atom": 161, "band_gap_eV": 4.62, "magnetic_order": "none"}, "notes_on_the_results": {"notes": ["Spin–orbit coupling doesn't change the gap in r²SCAN on this structure, and so is taken not to change HSE06's.", "The remaining notes are on the crystal's structure and ground state.", "Its volume ends 9% smaller than in the measured structure from which it began. The calculation leaves out thermal and zero-point expansion."]}, "run_times": {"this_property": ["HSE06 single point with band energies (68 atoms, 12 k-points, bands at 8 k-points): 36 s on 16 vCPUs (AMD EPYC).", "r²SCAN single point, 2 runs (68 atoms): 7 s (3×3×3 k-mesh) and 28 s (72 k-points) on 16 vCPUs.", "r²SCAN single point with band energies, 3 runs (68 atoms, 3×3×3 k-mesh): from 13 s (bands at 10 k-points) to 29 s (bands at 54 k-points) on 16 vCPUs, summing to 60 s.", "r²SCAN+SOC single point with band energies (68 atoms, 3×3×3 k-mesh, with a search for the band edges over many further k-points): 90 s on 16 vCPUs (AMD EPYC).", "Together these used 59 vCPU-minutes.", "Of these, the runs added for a study of the band edges with spin–orbit coupling (methods run: r²SCAN, r²SCAN+SOC) used 49 vCPU-minutes.", "A calculation may also rest on runs that weren't added for it."]}}